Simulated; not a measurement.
{"formula": "TlIn2TiBr6", "space_group": "P-1", "property": "band gap", "method": {"name": "HSE06, without phonons or spin–orbit coupling, but for the values that name the coupling", "program": "dft", "known_error": "In our tests on 44 magnetic insulators of 3d metals, HSE06 missed the measured gap, mostly an edge of absorption, by 0.7 eV on average, and was usually too wide."}, "notes": ["The least direct gap is taken within one spin.", "HSE06 can hold up moments and open a false gap in a compound that is really a metal, as many with one d electron or a mixed valence are.", "That is with the moments along c, and is only an estimate, since a magnet's band edges may be other states in the two methods.", "Coordinates of k are in the reciprocal axes of the conventional cell.", "The remaining notes are on the crystal's structure and ground state.", "r²SCAN+U+rVV10 can choose the wrong magnetic order, or give one to a crystal that really has none.", "A U can give moments to a compound with one d electron that really has none, as it does the metal SrVO₃, and VO₂, whose ions really pair.", "With a U, an order of the d orbitals can distort a crystal far more than it really does."], "caution": "The crystal's structure or ground state is in some doubt; see the notes after the results.", "structure": {"cell": {"a": 7.24, "b": 7.254, "c": 7.302, "alpha": 70.35, "beta": 70.56, "gamma": 70.9}, "sites": [["Tl", "1a", 0, 0, 0], ["In", "2i", 0.2732, 0.2545, 0.2531], ["Ti", "1h", 0.5, 0.5, 0.5], ["Br", "2i", 0.1776, 0.3737, 0.6731], ["Br", "2i", 0.3249, 0.8251, 0.6296], ["Br", "2i", 0.3718, 0.679, 0.175]], "relaxed_in": "r²SCAN+U+rVV10 (U = 1.4 eV on Ti)", "starting_structure": "a calculated one from the Alexandria database"}, "values": {"band_gap_eV": 2.11, "gap_type": "indirect", "valence_top_at": "zone-boundary point k = (0.5, 0.5, 0.5)", "conduction_bottom_at": "zone-boundary point k = (0, 0.5, 0)", "least_direct_gap_eV": 2.21, "least_direct_gap_at": "zone-boundary point k = (0.5, 0.5, 0.5)", "band_gap_with_spin_orbit_eV": 2.1, "sizes_of_the_largest_moments_within_atomic_spheres_μB": {"Ti": 0.86}}, "ground_state": {"method": "r²SCAN+U+rVV10", "program": "dft", "energy_above_hull_meV_per_atom": 39, "band_gap_eV": 1.31, "band_gap_with_spin_orbit_eV": 1.3, "magnetic_order": "ferromagnetic", "kind_of_order_is_decided_in_this_method": false}, "notes_on_the_results": {"notes": ["Both edges belong to the majority spin.", "The gap with spin–orbit coupling is HSE06's, less the 0.01 eV that the coupling takes from the gap in r²SCAN+U+rVV10 on this structure.", "The remaining notes are on the crystal's structure and ground state.", "The crystal's relaxation moved far from the starting structure.", "The crystal's relaxation began in space group R3 with 10 atoms in the primitive cell, and didn't keep that symmetry.", "The magnetic order is undecided, since the lowest states are too close to rank with confidence. The spins lie 7.2 Å or more apart and hardly couple, so they would be paramagnetic at all but the lowest temperatures.", "The gap depends on the order: in r²SCAN+U+rVV10 and on the same k-points, another state, with opposed spins and no net moment, has a gap that is 0.21 eV wider."]}, "run_times": {"this_property": ["HSE06 single point with band energies (10 atoms, 3×3×3 k-mesh, bands at 7 k-points, spin-polarised): 92 s on 16 vCPUs (Intel Xeon)."]}}